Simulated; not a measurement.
{"formula": "TlCuHg2F8", "space_group": "P-1", "property": "electric field gradients and quadrupole couplings", "method": {"name": "r²SCAN+U (U = 3 eV on Cu)", "program": "dft", "known_error": "These runs use the DFT code's usual PAW data, as the ground state did."}, "notes": ["The gradients are for atoms at rest. Vzz is the tensor's principal value of largest size. A coupling is the size of eQVzz/h, for the isotope's tabulated quadrupole moment Q (Stone, IAEA, INDC(NDS)-0833, 2021). A site's number counts its element's sites in the structure's order.", "Spin–orbit coupling is left out, which can move the gradients at and beside Tl and Hg. In our tests it moved some heavy elements' by next to nothing, and Bi's in Bi₂Se₃ by over half.", "We haven't compared a gradient at Tl and Hg with measurement, so the known error doesn't cover it.", "The gradients are those of the magnetic state, whose order, uneven filling of the orbitals or slight distortion can give a site a gradient or an asymmetry that the structure's symmetry forbids. Where it makes a site's atoms differ, the largest is given. An NQR line leaves out the hyperfine field of that order, which would split it.", "The remaining notes are on the crystal's structure and ground state.", "r²SCAN+U can choose the wrong magnetic order, or give one to a crystal that really has none."], "caution": "Some of these results are doubtful; see the notes after them.", "values": {"sites": {"Tl": {"Vzz_1e21_V_per_m2": 13.7, "asymmetry": 0.9}, "Cu": {"Vzz_1e21_V_per_m2": -17.3, "asymmetry": 0.1, "isotope": "63Cu", "quadrupole_coupling_size_MHz": 91.9, "highest_NQR_line_MHz": 46.0}, "Hg": {"Vzz_1e21_V_per_m2": -7.21, "asymmetry": 0.4, "Vzz_axis": "at 19° to its shortest bond (to F)", "isotope": "201Hg", "quadrupole_coupling_size_MHz": 67.5, "highest_NQR_line_MHz": 34.6}, "F1": {"Vzz_1e21_V_per_m2": -7.81, "asymmetry": 0.51}, "F2": {"Vzz_1e21_V_per_m2": 6.3, "asymmetry": 0.71}, "F3": {"Vzz_1e21_V_per_m2": 7.35, "asymmetry": 0.72}, "F4": {"Vzz_1e21_V_per_m2": -5.34, "asymmetry": 0.79}}}, "structure": {"cell": {"a": 3.913, "b": 5.464, "c": 7.974, "alpha": 84.76, "beta": 89.04, "gamma": 85.13}, "sites": [["Tl", "1a", 0, 0, 0], ["Cu", "1b", 0, 0, 0.5], ["Hg", "2i", 0.4907, 0.4719, 0.2631], ["F", "2i", 0.0389, 0.3129, 0.7678], ["F", "2i", 0.0526, 0.1742, 0.2857], ["F", "2i", 0.4012, 0.7717, 0.4773], ["F", "2i", 0.5037, 0.7541, 0.9757]], "relaxed_in": "r²SCAN+U (U = 3 eV on Cu)", "starting_structure": "a calculated one from the Alexandria database"}, "ground_state": {"method": "r²SCAN+U", "program": "dft", "energy_above_hull_meV_per_atom": 62, "magnetic_order": "antiferromagnetic", "kind_of_order_is_decided_in_this_method": false}, "notes_on_the_results": {"notes": ["At Tl, Cu, F1, F2, F3 and F4, a coarser mesh of k-points may change the gradient by up to a quarter, or by 0.04 × 10²¹ V/m² where it is small.", "Where the asymmetry is near 1, Vzz's sign and axis say little.", "The remaining notes are on the crystal's structure and ground state.", "The magnetic order is undecided, since the lowest states are too close to rank with confidence.", "The electrons with a U may settle in several states, and this is the lowest that a search found in this cell.", "The crystal comes out as a metal with its U, which suits insulators: a U favours moments, and an order of charges or orbitals that would open a gap can be missed."]}, "run_times": {"this_property": ["r²SCAN+U single point with electric field gradients (24 atoms, 560 k-points, spin-polarised): 4.0 min on 16 vCPUs (Intel Xeon).", "r²SCAN+U single point with electric field gradients on a coarser k-mesh as a check (24 atoms, 280 k-points, spin-polarised): 2.6 min on 16 vCPUs (Intel Xeon).", "Together these used 1.8 vCPU-hours."]}}